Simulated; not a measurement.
{"formula": "TlGaSe2", "space_group": "C2/c", "property": "relaxed structure and ground state", "method": {"name": "BLYP", "program": "dft", "in_general": "The crystal is relaxed with density functional theory in a plane-wave PAW code, using BLYP, a GGA functional, with spin. DFT starts from a learned potential's guess (PET-MAD or PET-OMat) where that lies near the starting structure, and from the starting structure too where the guess goes far. A few collinear magnetic orders are tried wherever a moment survives, and the relaxation keeps the starting symmetry unless such an order lowers it. All this is at 0 K, for perfectly ordered crystals, without zero-point energy, spin–orbit coupling, a Hubbard U or long-range dispersion forces.", "caveats": ["Spin–orbit coupling, which is left out, may narrow this gap. In our tests on 202 insulators with thallium, pooled over methods from PBE and r²SCAN to hybrids and G₀W₀, it took 0.15 eV off the gap in the median, and up to 1.0."]}, "structure": {"cell": {"a": 11.353, "b": 11.417, "c": 16.633, "beta": 100.01}, "sites": [["Tl", "8f", -0.0038, 0.1556, 0.3993], ["Tl", "8f", 0.1851, 0.4802, 0.1145], ["Ga", "8f", 0.1047, 0.1823, 0.6676], ["Ga", "8f", 0.1424, 0.427, 0.8342], ["Se", "4e", 0, 0.4379, 0.25], ["Se", "4e", 0, 0.9475, 0.25], ["Se", "8f", 0.0326, 0.3136, 0.9264], ["Se", "8f", 0.2002, 0.0486, 0.5774], ["Se", "8f", 0.2427, 0.193, 0.2491]], "relaxed_in": "BLYP", "starting_structure": "a measured one from the Crystallography Open Database", "before_relaxation": {"space_group": "C2/c", "cell": {"a": 10.779, "b": 10.776, "c": 15.663, "beta": 99.99}, "sites": [["Tl", "8f", 0.0353, 0.1891, 0.386], ["Tl", "8f", 0.2156, 0.4377, 0.1136], ["Ga", "8f", 0.1, 0.191, 0.662], ["Ga", "8f", 0.145, 0.438, 0.839], ["Se", "4e", 0, 0.426, 0.25], ["Se", "4e", 0, 0.946, 0.25], ["Se", "8f", 0.048, 0.312, 0.938], ["Se", "8f", 0.207, 0.062, 0.571], ["Se", "8f", 0.238, 0.19, 0.248]]}}, "values": {"volume_Å3_per_atom": 33.18, "density_g_per_cm3": 5.41, "formation_energy_eV_per_atom": -0.623, "band_gap_eV": 1.43, "least_direct_gap_eV": 1.43, "magnetic_order": "none"}, "measured": ["The calculation began from the structure of COD 4000782 (Johnsen et al., Chemistry of Materials, 2011, doi:10.1021/cm200946y)."], "notes_on_the_results": {"notes": ["Relaxed TlGaSe₂: space group C2/c, 32 atoms in the primitive cell, 33.18 Å³ per atom, 5.41 g/cm³", "Neighbours: Tl1 has 5 Se at 3.30 to 3.64 Å [2 more Se at 4.07 to 4.08 Å]. Tl2 has 7 Se at 3.33 to 3.96 Å and 1 Ga at 3.91 Å. Ga1 and Ga2 have 4 Se at 2.46 to 2.52 Å [GaSe₄ tetrahedron, angles 104 to 115°]. Se1 has 2 Ga at 2.48 Å (103° apart) and 2 Tl at 3.37 Å. Se2 has 2 Ga at 2.46 Å (106° apart) and 4 Tl (2 at 3.44 and 2 at 3.90 Å). Se3 and Se4 have 2 Ga at 2.50 to 2.52 Å (104 to 109° apart) and 3 Tl at 3.30 to 3.81 Å. Se5 has 2 Ga at 2.47 Å (104° apart) and 3 Tl (1 at 3.33, 1 at 3.36 and 1 at 3.96 Å). The shortest Ga–Ga distance is 3.89 Å.", "DFT ends in this structure from the starting structure. From a learned potential's guess it ends with 16 of the 32 atoms over 0.15 Å from their places here, by up to 1.19 Å for Tl. That is 5 meV higher for all 32 atoms together.", "Formation energy: −0.623 eV per atom, from hcp Tl (space group P6_3/mmc), α-Ga (space group Cmce) and trigonal Se (space group P3_121).", "Magnetism: no moments survive from a start with parallel spins.", "Band gap (BLYP): 1.43 eV, direct, at Γ. Spin–orbit coupling, which is left out, may narrow this gap. In our tests on 202 insulators with thallium, pooled over methods from PBE and r²SCAN to hybrids and G₀W₀, it took 0.15 eV off the gap in the median, and up to 1.0."]}, "run_times": {"this_calculation": ["The learned potential PET-MAD, first guess at the structure, which DFT may not use (32 atoms): 17 s on 4 vCPUs (Intel Xeon).", "BLYP single point, 2 runs (32 atoms, 16 k-points, spin-polarised): 70 to 74 s each on 16 vCPUs (Intel Xeon).", "BLYP relaxation, 7 runs (32 atoms): from 19 s (9 k-points, 12 steps) to 99 s (12 k-points, 7 steps) on 16 vCPUs, summing to 4.0 min.", "BLYP single point with band energies (32 atoms, 12 k-points, bands at 32 k-points): 71 s on 16 vCPUs (Intel Xeon).", "BLYP single point with band energies (32 atoms, 12 k-points, bands at 5 k-points): 22 s on 4 vCPUs (AMD EPYC).", "Together these used 2.1 vCPU-hours."]}}